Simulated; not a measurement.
{"formula": "Sr3GeS4", "space_group": "Pmn2_1", "property": "band gap under pressure", "method": {"name": "r²SCAN+rVV10, from cells of slightly less and more volume with the shape and atoms relaxed, at 0 K", "program": "dft", "known_error": "In our tests of r²SCAN on nine mostly stiff crystals without moments, the gap's dE/d ln V was on average 1.0 eV from the measured one and its dE/dP 7 meV per GPa, though a soft crystal's error per GPa can be many times that."}, "notes": ["The remaining notes are on the crystal's structure and ground state.", "The gap in r²SCAN+rVV10 is typically 20 to 30% too narrow, by our tests."], "caution": "Some of these results are doubtful; see the notes after them.", "structure": {"cell": {"a": 11.847, "b": 5.963, "c": 5.966}, "sites": [["Sr", "2a", 0, 0.2444, 0], ["Sr", "4b", 0.2499, 0.249, 0.4967], ["Ge", "2a", 0, 0.7767, 0.4672], ["S", "2a", 0, 0.1764, 0.4975], ["S", "2a", 0, 0.7471, 0.068], ["S", "4b", 0.2487, 0.7496, 0.4949]], "relaxed_in": "r²SCAN+rVV10", "starting_structure": "a calculated one from the Alexandria database"}, "values": {"gap_slope_with_pressure_meV_per_GPa": -56.5, "gap_slope_with_log_volume_eV": 2.64, "least_direct_gap_slope_with_log_volume_eV": 2.64, "hydrostatic_bulk_modulus_GPa": 46.8}, "ground_state": {"method": "r²SCAN+rVV10", "program": "dft", "energy_above_hull_meV_per_atom": 56, "band_gap_eV": 2.33, "magnetic_order": "none"}, "notes_on_the_results": {"notes": ["With 2% less and more volume (steps of 0.02 in ln V), and the shape and atoms relaxed, the pressure changes by +0.98 and −0.89 GPa, which is a bulk modulus of 46.8 GPa. Each 1% of volume changes a by 0.36%, b by 0.32% and c by 0.32%.", "The r²SCAN+rVV10 gap changes by −54 meV when squeezed and by +52 meV when stretched, so dE/d ln V is 2.64 eV and dE/dP is −56.5 meV per GPa.", "The gap stays direct, so the least direct gap has nearly the same slope.", "Its elastic constants didn't settle whether the structure is mechanically stable, and these results are for it with its symmetry kept."]}, "run_times": {"this_property": ["r²SCAN+rVV10 relaxation in a fixed cell, 6 runs (16 atoms, 100 k-points): from 14 s (1 step) to 33 s (4 steps) on 16 vCPUs (AMD EPYC), summing to 2.4 min.", "r²SCAN+rVV10 single point with band energies, 3 runs (16 atoms, 24 k-points, bands at 29 k-points): 13 to 15 s each on 16 vCPUs (AMD EPYC), summing to 42 s.", "Together these used 50 vCPU-minutes."]}}